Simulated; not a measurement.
{"formula": "In2MoO4(TeO3)2", "space_group": "P2_1/c", "property": "point defect", "of": {"defect": "In vacancy", "site": ["In", "4e", 0.1811, 0.7408, 0.1252]}, "method": {"name": "HSE06 supercell at one k-point, with the atoms held where r²SCAN+rVV10 left them after a search in PBEsol, and corrected for its size", "program": "VASP 6.6.1, with our DFT code for the band gap and the permittivities, and pydefect 0.10.1 for the correction", "known_error": "This sort of defect wasn't checked systematically, but donors' levels deeper than 0.1 eV were 0.3 eV from measured ones on average, and anion vacancies' 0.5 eV."}, "notes": ["Charges from +1 to −3 were calculated, in a supercell of 120 atoms whose images lie 10.7 Å apart. There, at one mean-value k-point, away from Γ, VASP relaxed 53 defect structures with PBEsol, and then, with r²SCAN+rVV10, the best at each charge that the defect held. A relaxation stops, often at its first step in the second functional, once it is predicted to gain under 4 meV more in the first or 8 meV in the second, and that gain is counted. One that runs out of steps may have up to 50 meV left. The size correction (after Kumagai and Oba) uses a static permittivity of 11.9 to 19.5 by axis. Of two sites it is on the one that is lowest at a charge of −3, by 0.38 eV in PBEsol. Its other charges were started only there, and on another site its levels may differ.", "VASP then ran HSE06 on six of the defect's structures and on the perfect cell, with the atoms held. Those are the states that were stable in r²SCAN or might become so, and the hybrid hasn't tested any other charge. The valence-band top is the perfect cell's highest level, moved by r²SCAN's step from its k-point to the true top, and the gap of 3.9 eV is HSE06's by our DFT code. These values leave out spin–orbit coupling, which hardly changes the ground state's gap.", "Only the nearest neighbours are listed, so longer bonds may be left out.", "In such a compound of Mo, HSE06's gap may be too wide as well as too narrow, and the levels' depths err with it.", "The remaining notes are on the crystal's structure and ground state.", "In a wide-gap oxide of Ti, V, Nb, Ta, Mo or W, the gap in r²SCAN+rVV10 is typically 0 to 15% below the measured edge of absorption, by our tests."], "caution": "Some of these results are doubtful; see the notes after them.", "values": {"host_band_gap_eV": 3.92, "stable_charges": [1, -1, -3], "transition_levels": [{"charges": "+1/-1", "above_valence_band_eV": 1.73, "below_conduction_band_eV": 2.18}, {"charges": "-1/-3", "above_valence_band_eV": 1.81, "below_conduction_band_eV": 2.11}]}, "structure": {"cell": {"a": 11.97, "b": 5.341, "c": 16.88, "beta": 131.83}, "sites": [["In", "4e", 0.0312, 0.2079, 0.1863], ["In", "4e", 0.1811, 0.7408, 0.1252], ["Mo", "4e", 0.3305, 0.7302, 0.3924], ["Te", "4e", 0.1879, 0.1945, 0.4657], ["Te", "4e", 0.3923, 0.2346, 0.7649], ["O", "4e", 0.0163, 0.1044, 0.9153], ["O", "4e", 0.0824, 0.0486, 0.3256], ["O", "4e", 0.1023, 0.5926, 0.9791], ["O", "4e", 0.189, 0.5306, 0.3732], ["O", "4e", 0.2067, 0.0759, 0.7186], ["O", "4e", 0.2549, 0.5687, 0.779], ["O", "4e", 0.2757, 0.0847, 0.134], ["O", "4e", 0.393, 0.5825, 0.9989], ["O", "4e", 0.3973, 0.5571, 0.2021], ["O", "4e", 0.48, 0.5783, 0.418]], "relaxed_in": "r²SCAN+rVV10", "starting_structure": "a measured one from the Crystallography Open Database"}, "ground_state": {"method": "r²SCAN+rVV10", "program": "our DFT code", "energy_above_hull_meV_per_atom": 0, "magnetic_order": "none"}, "notes_on_the_results": {"notes": ["As the Fermi level rises through the gap, the defect's charge goes from +1 to −1, then −3. (+1/−1) lies 1.73 eV above the valence-band top and 2.18 eV below the conduction-band bottom. It takes more than one electron at once (negative U), and there the charge 0 lies 0.77 eV higher. (−1/−3) lies 1.81 eV above the valence-band top and 2.11 eV below the conduction-band bottom. It takes more than one electron at once (negative U), and there the charge −2 lies 0.66 eV higher.", "Counting from the valence-band top, the study from r²SCAN+rVV10's energies, in the same gap, has (+1/−1) at 1.71 eV; (−1/−3) at 1.83 eV.", "At a charge of −3, its 6 nearest O (at first 2.11 to 2.34 Å away) move by up to 0.3 Å outwards. At a charge of −1, one O atom nearby moves 1.0 Å towards the site, and then has 1 Te at 1.90 Å and 1 Mo at 2.13 Å, while 6 other O atoms move 0.5 to 0.7 Å. At a charge of +1, one O atom nearby moves 1.2 Å towards the site, and then has 1 Te at 1.90 Å and 2 Mo at 2.31 to 2.36 Å, while 8 other O atoms move 0.6 to 1.1 Å.", "At a charge of −1, HSE06 leaves a force of 1.4 eV/Å, net of any in the perfect cell, on an atom, so that state might gain up to some tenths of an eV by relaxing.", "At a charge of 0 at least one starting structure didn't settle, or rearranged the whole cell, and is left out. At a charge of −1 or above, the vacancy's holes can bond the anions around it in many ways. So further starting structures brought those anions together, or moved one towards the empty site. The most promising new structures, if any, were also relaxed in r²SCAN+rVV10, and count where it finds them clearly lower. A still lower one isn't ruled out."]}, "run_times": {"this_property": ["Our DFT code, r²SCAN single point, 2 runs (60 atoms): 13 s (12 k-points) and 39 s (60 k-points) on 16 vCPUs (AMD EPYC).", "Our DFT code, r²SCAN single point with band energies, 4 runs (60 atoms): from 28 s (30 k-points, bands at 4 k-points) to 42 s (12 k-points, bands at 46 k-points) on 16 vCPUs (AMD EPYC), summing to 2.3 min.", "Our DFT code, HSE06 single point with band energies (60 atoms, 8 k-points, bands at 1 k-point): 6.3 min on 32 vCPUs (AMD EPYC).", "Our DFT code, r²SCAN DFPT Γ-point phonons, permittivity and Born charges with their ground state (60 atoms, 12 k-points, further k-points of its own for the field's response): 9.2 min on 16 vCPUs (AMD EPYC).", "pydefect, finite-size charge corrections, 66 runs: 2 to 11 s each on 4 vCPUs, summing to 3.2 min.", "Its runs, timed or not, include those on the perfect crystal, and the semilocal search for the defect's structures."]}}